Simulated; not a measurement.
{"material": "amorphous MgO on GaSb", "family": "amorphous insulators on silicon, germanium and other cubic channels", "design": {"channel": "GaSb", "host": "Mg", "guest": null, "share": 0.3, "nitrogen": 0}, "what": "band alignment of amorphous MgO and GaSb(001), as the mean of 10 stacks", "method": "A stack is periodic, with two abrupt interfaces on GaSb(001), and has no native oxide, interlayer, hydrogen or fixed charge. Both of the channel's faces end in Ga. The insulator has just enough extra anions to take the electrons of the faces' cut bonds. The insulator was melted and quenched between the faces by the learned potential PET-MAD, with every mass set to 25 u, under restraints that keep the channel whole, its back bonds free of anions, the anions apart and the film unpolarised. Then r²SCAN relaxed it for up to about eight steps at one k-point, with the channel's inner planes held, and lined up the two sides by the potentials at their atoms. The insulator's edges are medians over 6 cells of the glass alone, which PET-MAD quenched and r²SCAN relaxed. They are from PBE0 with 1/ε∞ of exact exchange, in one snapshot of PET-MAD's zero-point and 300 K vibrations. The channel's edges are HSE06's at r²SCAN's lattice, with the valence edge raised as spin–orbit coupling raises r²SCAN's. The code is our DFT code, but for the channel's lattice and spin–orbit shift and the glass's ε∞, which are VASP's. The optical permittivity is from r²SCAN in VASP.", "check_against_measurements": {"summary": "This method failed its check, against internal photoemission from one group on 12 channels and photoemission from seven groups on silicon. Between channels, a change in the insulator's conduction edge over the channel's valence edge was 0.68 eV off (root mean square), where 0.5 was allowed and predicting no change gives 0.70. A change of insulator was 0.69 eV off for electrons, against 0.64, and 0.87 for holes, against 0.92. Without silica, both were about twice as far off as predicting no change. Against internal photoemission, the conduction edges of insulators other than silica lay 0.5 eV too low on silicon, on average, and 0.5 eV too high on germanium. Barriers for holes were 0.7 eV too high on average, and Al₂O₃'s and HfO₂'s on silicon 0.9 to 2.3 eV too high. Nine of the alloy channels weren't compared, SiGe among them. The channel's gap, which the barrier for electrons subtracts, is unchecked, as are the density, the permittivity and the bonds.", "properties": {}}, "caveats": ["The potential feels no long-range field, and it sets where the ions near the interface end up, and so the interface's dipole. Melting eight pairs again in r²SCAN moved their mean barriers by up to 0.7 eV, and the standard errors leave that out.", "A stack has a gap if r²SCAN gives it over 0.3 eV at its one k-point. The others are averaged in, and the mean is unsound if they are the majority.", "By our own rule, a cell is partly crystallised if its cations' strongest Bragg peak is over half a perfect crystal's. Glassy ones have 0.15 to 0.4 of it, and some lie between.", "The hybrid's gaps of these glasses can miss those of real films by about 2 eV either way. Silica's is 9.9 eV against a measured 8.9 (Afanas'ev and Stesmans, 2000)."], "percent_of_stacks_with_a_gap": 100.0, "channel_gap_ev": 0.516, "values": {"electron_barrier_ev": 1.693, "hole_barrier_ev": 3.451, "insulator_gap_ev": 5.66, "density_g_cm3": 2.906, "optical_permittivity": 2.899}, "standard_errors_of_sampling": {"electron_barrier_ev": 0.119, "hole_barrier_ev": 0.112, "insulator_gap_ev": 0.04, "density_g_cm3": 0.02, "optical_permittivity": 0.012}, "standard_deviation_between_stacks_ev": 0.333, "with_the_glass_edges_from": {"r2scan": {"electron_barrier_ev": 1.094, "hole_barrier_ev": 1.765}, "hse06": {"electron_barrier_ev": 1.221, "hole_barrier_ev": 2.577}, "dielectric_dependent_pbe0_at_rest": {"electron_barrier_ev": 1.812, "hole_barrier_ev": 3.618}}, "partly_crystallised_but_counted_with_the_rest": {"stacks": "0 of 10", "cells_of_the_glass": "0 of 6"}, "definitions": "The barrier for holes is the channel's valence edge less the insulator's, and that for electrons is the insulator's conduction edge less the channel's. By our own rule, the glass's valence edge passes over one filled level for every 20 anions, which in oxides usually puts it 0.2 to 0.7 eV under the highest, and with nitrogen can put it further. Its conduction edge passes over up to as many empty levels that are spread over fewer than ten atoms.", "run_times": ["r²SCAN and HSE06 on the channel's crystal in our DFT code (8 atoms): 64 s on 16 vCPUs (AMD EPYC).", "melt, quench and vibrations of the glass with PET-MAD, 6 runs (132 atoms): 2,167 to 2,276 s each on 4 vCPUs (AMD EPYC).", "r²SCAN relaxation of the glass in our DFT code, 6 runs (132 atoms): 111 to 925 s each on 16 vCPUs (AMD EPYC, Intel Xeon).", "levels of the glass in our DFT code, once with HSE06 and twice with dielectric-dependent PBE0, 6 runs (132 atoms): 323 to 548 s each on 16 vCPUs (AMD EPYC).", "melt and quench of the insulator on the channel with PET-MAD, 10 runs (298 atoms): 864 to 1,946 s each on 16 vCPUs (AMD EPYC, Intel Xeon).", "r²SCAN relaxation of the stack in our DFT code, 10 runs (298 atoms): 398 to 759 s each on 16 vCPUs (AMD EPYC, Intel Xeon)."]}